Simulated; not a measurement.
{"formula": "Cs2Al2Si3O10", "space_group": "Fdd2", "property": "Seebeck coefficient against doping and temperature", "of": {"carriers": "holes"}, "method": {"name": "Boltzmann equation at a constant relaxation time, on HSE06's bands with spin–orbit coupling, as our own script fitted them to its levels and r²SCAN's", "program": "The DFT code and BoltzTraP2 26.3.1", "known_error": "In our only tests with gaps over 1 eV in r²SCAN, on three oxides and TiCoSb, whose gaps reach 2.2 eV, it fell short of all 14 measured coefficients, typically by a third. Our checks add no k-points between the lines that a note describes, so a value can occasionally be off by several times what they show, above all where many bands cross near an edge, as in a supercell."}, "notes": ["Each mass is that of one parabolic band with as many holes and the same conductivity or Seebeck coefficient.", "The values without an axis are for grains of all orientations side by side.", "While one sign of carrier conducts, the coefficient depends on how the relaxation time changes with energy, and not on its length. The second set of values has scattering in proportion to the density of states, which in doped crystals missed measurements by more, nearly always falling short, and sometimes had the wrong sign.", "Doping only moves the Fermi level in the static crystal's bands, which is crude at 10²¹ per cm³. Phonon drag and polarons are left out, and whether the crystal can be so doped or so heated isn't calculated.", "The remaining notes are on the crystal's structure and ground state.", "The gap in r²SCAN is typically 20 to 30% too narrow, by our tests."], "caution": "Some of these results are doubtful; see the notes after them.", "structure": {"cell": {"a": 17.916, "b": 19.001, "c": 6.565}, "sites": [["Cs", "16b", 0.0447, 0.1932, 0], ["Al", "16b", 0.0442, 0.0892, 0.494], ["Si", "8a", 0, 0, 0.8777], ["Si", "16b", 0.0965, 0.4608, 0.7532], ["O", "16b", 0.0455, 0.0564, 0.7432], ["O", "16b", 0.0471, 0.4132, 0.9041], ["O", "16b", 0.0595, 0.4579, 0.5229], ["O", "16b", 0.0702, 0.1781, 0.4876], ["O", "16b", 0.1027, 0.0414, 0.3305]], "relaxed_in": "r²SCAN", "starting_structure": "a calculated one from the Materials Project"}, "values": {"net_doping_per_cm3": [1e+18, 1e+19, 1e+20, 1e+21], "seebeck_coefficient_microvolt_per_K": {"300 K": [679, 481, 285, 105], "600 K": [749, 551, 352, 156], "900 K": [791, 593, 394, 197]}, "seebeck_coefficient_with_scattering_by_density_of_states_microvolt_per_K": {"300 K": [615, 418, 223, 54], "600 K": [701, 503, 305, 112], "900 K": [752, 554, 355, 159]}, "seebeck_coefficient_by_axis_microvolt_per_K": {"a": {"300 K": [646, 448, 252, 70], "600 K": [739, 541, 343, 159], "900 K": [810, 612, 415, 227]}, "b": {"300 K": [646, 448, 252, 72], "600 K": [743, 545, 348, 165], "900 K": [813, 614, 417, 229]}, "c": {"300 K": [688, 490, 295, 112], "600 K": [751, 552, 354, 155], "900 K": [786, 588, 389, 190]}}, "conductivity_over_relaxation_time_1e18_per_ohm_m_s": {"300 K": [0.0068, 0.067, 0.66, 5.2], "600 K": [0.0038, 0.038, 0.38, 3.1], "900 K": [0.0024, 0.024, 0.23, 2.0]}, "conductivity_over_relaxation_time_by_axis_1e18_per_ohm_m_s": {"a": {"300 K": [0.0023, 0.022, 0.21, 1.3], "600 K": [0.001, 0.01, 0.1, 0.78], "900 K": [0.00066, 0.0066, 0.065, 0.57]}, "b": {"300 K": [0.0025, 0.024, 0.23, 1.4], "600 K": [0.0012, 0.012, 0.11, 0.88], "900 K": [0.00074, 0.0074, 0.073, 0.65]}, "c": {"300 K": [0.016, 0.16, 1.5, 13], "600 K": [0.0093, 0.093, 0.91, 7.7], "900 K": [0.0057, 0.057, 0.56, 4.9]}}, "fermi_level_below_the_valence_band_top_eV": {"300 K": [-0.14, -0.08, -0.02, 0.06], "600 K": [-0.35, -0.24, -0.12, 0.02], "900 K": [-0.59, -0.41, -0.23, -0.05]}, "conductivity_mass_in_electron_masses": {"300 K": [4.2, 4.2, 4.3, 5.4], "600 K": [7.3, 7.4, 7.5, 9.0], "900 K": [12, 12, 12, 14]}, "seebeck_mass_in_electron_masses": {"300 K": [4.2, 4.2, 4.2, 3.8], "600 K": [3.6, 3.6, 3.6, 3.2], "900 K": [3.3, 3.3, 3.3, 3.1]}, "highest_power_factor_over_relaxation_time_1e10_W_per_m_K2_s": {"300 K": 7.3, "600 K": 8.1, "900 K": 8.0}, "doping_at_that_power_factor_per_cm3": {"300 K": 4e+20, "600 K": 7e+20, "900 K": 1e+21}, "seebeck_coefficient_at_that_power_factor_microvolt_per_K": {"300 K": 172, "600 K": 192, "900 K": 197}, "gap_of_these_bands_eV": 6.58}, "ground_state": {"method": "r²SCAN", "program": "dft", "energy_above_hull_meV_per_atom": 13, "magnetic_order": "none"}, "notes_on_the_results": {"notes": ["The bands are r²SCAN's, corrected by a fit to HSE06's own levels at 36 k-points. Near the edges the fit misses a point that is left out of it by about 1 meV, on average.", "The bands have a gap of 6.58 eV, against a gap of 5.56 eV in r²SCAN with spin–orbit coupling.", "Within 0.3 eV of their top, the valence bands have maxima at Γ (one valley), at the zone-boundary point k = (1, 1, 0) (one valley, in one spin–orbit branch, 0.06 eV lower), at the zone-boundary point k = (0, 1, 0) (one valley, in one spin–orbit branch, 0.06 eV lower), at a point near k = (0, 0, 0.53) (2 valleys, 0.11 eV lower) and further off at other points. Here k is in the reciprocal axes of the conventional cell. Valleys with a barrier of under 15 meV between them count as one. Where the coupling parts the spins, a valley that is named for a point may lie beside it. Where two bands cross, the interpolation can make the crossing look like a valley.", "The sums count the calculated bands' states within 1.2 eV of the band edges, with BoltzTraP2's limit on the Fermi function's argument (fd._FD_XMAX) set to 60. For the second set, our script finds the mean squared velocity at each energy in bins of 0.005 meV, on up to eight randomly shifted k-meshes.", "BoltzTraP2 interpolated the bands from 232 k-points that symmetry leaves distinct, and misses further points near the edges by about 1 meV. The crystal's lattice planes lie up to 9.5 Å apart, so each k-point near a band edge was put on a line of 12 across the zone, at right angles to those planes. As a check, the sums were repeated with lines of half as many, and with a Fourier series that is smoother from one line to the next, each time with other random shifts. That changes the given tables of Seebeck coefficients and conductivities by 4% or less, with a coefficient's size taken as at least 86 μV/K and at most 500.", "The highest power factor is sought among the dopings of 10¹⁷ to 10²¹ per cm³ that give the coefficient the carriers' own sign, and leave the Fermi level within 0.5 eV of the gap. At 900 K it is still rising at one of those limits."]}, "run_times": {"this_property": ["r²SCAN+SOC single point with band energies, 4 runs (34 atoms, 24 k-points): from 40 s (bands at 29 k-points) to 2.7 min (bands at 59 k-points) on 16 vCPUs, summing to 6.0 min.", "Gaussian-process model of a hybrid's correction to the bands, 3 runs: 1 s each on 4 vCPUs (AMD EPYC), summing to 3 s.", "HSE06+SOC single point with band energies, 5 runs (34 atoms, 12 k-points, bands at 6 k-points, light settings): 2.1 to 4.8 min each on 32 vCPUs, summing to 19 min.", "r²SCAN+SOC single point with band energies, 2 runs (34 atoms, 24 k-points, bands at 77 k-points): 3.7 to 9.2 min each on 16 vCPUs (Intel Xeon).", "BoltzTraP2, band interpolation and Boltzmann transport, 3 runs (34 atoms, 40 bands): from 57 s (232 irreducible k-points) to 60 s (167 irreducible k-points) on 4 vCPUs (Intel Xeon), summing to 2.9 min.", "BoltzTraP2, band interpolation and search for valleys (34 atoms, 40 bands, 84 irreducible k-points): 5 s on 4 vCPUs (Intel Xeon).", "Together these used 16 vCPU-hours."]}}